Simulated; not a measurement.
{"formula": "YSb", "space_group": "Fm-3m", "property": "the elastic constants, and the bulk, shear and Young's moduli", "method": {"name": "small strains, starting from the crystal as relaxed in vdW-DF3-opt2", "program": "VASP 6.6.1", "run_in": "vdW-DF3-opt2", "as_run": ["These runs relaxed the crystal again, and strained it, with the PAW file Y_sv.", "VASP strained the relaxed crystal, in vdW-DF3-opt2."], "in_general": "The cell is strained slightly along each independent direction, its atoms are relaxed, and the elastic constants are read from the stresses, in the ground state's own method and magnetic order. The moduli are Hill's means for a dense polycrystal at 0 K. They say how a perfect crystal gives at first, and nothing of when it yields or breaks. Our DFT code, VASP or ABINIT gives the forces and stresses, and our own scripts fit the constants to them. Outside our DFT code they also relax the atoms, and they correct VASP's stress for its cutoff."}, "notes": ["VASP strained the relaxed crystal, in vdW-DF3-opt2."], "values": {"bulk_modulus_in_GPa": 64, "shear_modulus_in_GPa": 38, "Young's_modulus_in_GPa": 96}, "structure": {"cell": {"a": 6.157}, "sites": [["Y", "4a", 0, 0, 0], ["Sb", "4b", 0.5, 0.5, 0.5]], "relaxed_in": "vdW-DF3-opt2", "starting_structure": "a measured one from the Crystallography Open Database"}, "notes_on_the_results": {"notes": ["Elastic constants in GPa (atoms relaxed under strains of about 2%): C₁₁ = 161, C₁₂ = 15.9, C₄₄ = 24.4.", "A polycrystal, by Hill's mean: bulk modulus 64.3 GPa, shear modulus 38.5 GPa, Young's modulus 96.2 GPa, Poisson's ratio 0.25.", "These runs relaxed the crystal again, and strained it, with the PAW file Y_sv. The structure given here is from a relaxation with Y_sv_GW, and its volume is 0.2% larger than theirs."]}, "run_times": {"this_calculation": ["VASP, vdW-DF3-opt2 single point for the elastic constants, 3 runs (2 atoms, light settings): from 19 s (4×4×4 k-mesh, spin-polarised) to 25 s (9×9×9 k-mesh, spin-polarised) on 16 vCPUs, summing to 65 s.", "VASP, vdW-DF3-opt2 relaxation for the elastic constants, 2 runs (2 atoms, 3 steps): 45 s (9×9×9 k-mesh) and 54 s (12×12×12 k-mesh) on 16 vCPUs (AMD EPYC).", "The learned potential PET-OMat, finite-difference Hessian to precondition DFT's relaxation for the elastic constants, 3 runs (2 atoms): 2 to 20 s each on 4 vCPUs (AMD EPYC), summing to 24 s.", "VASP, vdW-DF3-opt2 relaxation in a fixed cell for the elastic constants, 2 runs (2 atoms, 19×19×19 k-mesh, 1 step): 1.9 to 2.0 min each on 16 vCPUs (AMD EPYC).", "Together these used 1.8 vCPU-hours."]}}